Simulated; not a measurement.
{"formula": "YTi0.5V0.5O3", "space_group": "Pnma", "property": "random alloy", "of": {"alloy": "YTi1-xVxO3", "x": 0.5}, "method": {"name": "r²SCAN+U (U = 1.4 eV on Ti and 1 eV on V) on a special quasirandom cell of 80 atoms, at 0 K and without the entropy of mixing; the gap is HSE06's without spin–orbit coupling, from that cell's highest filled level to its lowest empty one", "program": "The DFT code, and icet 4.0 for the arrangement", "known_error": "In our tests on seven magnetic oxides of Ti or V, HSE06's gap was 0.9 to 2.2 eV wider than the measured one."}, "notes": ["The gap is that of one small arrangement, whose outermost levels may lie on a few atoms, so it can differ in a larger cell.", "HSE06 can hold up the moments of an open d shell, and open a false gap in a compound that is really a metal, or make a real gap far too wide.", "r²SCAN+U can choose the wrong magnetic order for an end member, or give one to a crystal that really has none.", "The distances are means over each shared site's 6 nearest atoms.", "The formation energy is relative to hcp Y (ferromagnetic in r²SCAN, unlike the real metal; the moments lower that metal by about 40 meV per Y atom), Ti's fitted energy, V's fitted energy and O₂'s fitted energy."], "caution": "Some of these results are doubtful; see the notes after them.", "values": {"band_gap_eV": 1.05, "mixing_energy_meV_per_atom": -6.8, "interaction_parameter_eV_per_shared_site": -0.137, "formation_energy_eV_per_atom": -3.448, "net_spin_moment_μB_per_atom": 0.3, "mean_sizes_of_spin_moments_in_atomic_spheres_μB": {"Ti": 0.27, "V": 1.92}, "density_g_per_cm3": 5.39, "volume_Å3_per_atom": 11.48, "volume_above_vegards_law_percent": 0.2, "mean_nearest_neighbour_distances_Å": {"Ti–O": 2.0, "V–O": 2.08}}, "structure": {"cell": {"a": 5.65, "b": 7.668, "c": 5.298}, "sites": [["Y", "4c", 0.0698, 0.25, 0.4806], [{"Ti": 0.5, "V": 0.5}, "4a", 0, 0, 0], ["O", "4c", 0.4555, 0.25, 0.6163], ["O", "8d", 0.1955, 0.5596, 0.6896]], "relaxed_in": "r²SCAN+U", "starting_structure": "one between the relaxed YTiO3 and YVO3, both begun in the structure of YTiO3, which is a measured one from the Crystallography Open Database"}, "ground_state": {"method": "r²SCAN+U", "program": "dft", "energy_above_hull_meV_per_atom": 20}, "notes_on_the_results": {"notes": ["Those differ slightly, which adds to the error of any difference between the runs, and can by itself fail a check.", "Among measured and predicted phases the hull is of Y2TiVO6 (P2_1/c), and lies 27 meV per atom below the end members in this structure, from which the mixing energy is taken.", "The cell's spins were started in the ferromagnetic order that was found for YVO3, but any on Ti as they lie in YTiO3, with its ions' orbitals filled as in the end members. No other start was tried, so a lower state may exist, and a real alloy's spins may be disordered. The mixing energy is taken from each end member's own lowest state, which for YTiO3 is ferromagnetic.", "A U can give moments to a compound with one d electron that really has none, as it does the metal SrVO₃, and VO₂, whose ions really pair. An end member here has similarly small moments, so the alloy's values may share that doubt.", "The structure is the supercell's average, in YTiO3's symmetry, and the atoms lie up to 0.12 Å from its sites. A learned potential took the relaxation's first steps, and DFT finished it.", "The crystal lies 20 meV per atom above another structure of this formula, one from our own calculations in space group P2_1/c. That structure has a formation energy of −3.467 eV per atom and 11.5 Å³ per atom, and is listed with 20 atoms in its primitive cell. On its own mesh of k-points, that structure's gap is 1.0 eV in r²SCAN+U (a full calculation may find another magnetic order, and a gap that differs by about 1 eV).", "The lowest calculated mixture of competing phases rests on the fitted energy of V, with which that metal's compounds are usually off by 0.1 eV for each of its atoms, and seldom by over 0.3. Alloys and other metal-rich compounds of V are left out in r²SCAN+U, and one of them might lower the mixture."]}, "run_times": {"this_property": ["r²SCAN+U single point, 13 runs (spin-polarised): from 8 s (20 atoms, 36 k-points) to 36 s (20 atoms, 180 k-points) on 16 vCPUs, summing to 4.3 min.", "r²SCAN+U single point, 18 runs: from 7 s (20 atoms, 24 k-points, spin-polarised, light settings) to 7.1 min (40 atoms, 100 k-points, spin-polarised) on 4 vCPUs, summing to 15 min.", "r²SCAN+U search for the lowest filling of the orbitals, 4 runs (20 atoms, 18 k-points, spin-polarised, light settings): 13 s to 11 min each on 4 vCPUs, summing to 13 min.", "r²SCAN+U relaxation (20 atoms, 90 k-points, spin-polarised, 8 steps): 5 s on one H100 GPU.", "r²SCAN+U single point with band energies, 2 runs (20 atoms, 200 k-points, spin-polarised): 33 s (bands at 15 k-points) and 73 s (bands at 72 k-points) on 4 vCPUs.", "r²SCAN+U single point with band energies (20 atoms, 200 k-points, bands at 10 k-points, spin-polarised): 16 s on 16 vCPUs (Intel Xeon).", "The learned potential PET-OMat, first guess at the structure, which DFT may not use (20 atoms): 10 s on 4 vCPUs (AMD EPYC).", "r²SCAN+U single point, 10 runs (20 atoms): from 12 s (90 k-points, light settings) to 48 s (36 k-points, spin-polarised) on 4 vCPUs (AMD EPYC), summing to 5.9 min.", "r²SCAN+U single point, 23 runs (spin-polarised): from 15 s (20 atoms, 90 k-points, light settings) to 2.5 min (80 atoms, 32 k-points, light settings) on 16 vCPUs (AMD EPYC), summing to 19 min.", "r²SCAN+U relaxation, 4 runs (spin-polarised): from 29 s (20 atoms, 90 k-points, 4 steps) to 13 min (80 atoms, 3×3×3 k-mesh, 6 steps) on 16 vCPUs (AMD EPYC), summing to 15 min.", "r²SCAN+U single point with band energies, 2 runs (20 atoms, 200 k-points, spin-polarised): 15 s (bands at 24 k-points) and 31 s (bands at 118 k-points) on 16 vCPUs (AMD EPYC).", "The learned potential PET-OMat, relaxations of the shaken end members, with the choice of their supercell (80 atoms): 42 s on 4 vCPUs (AMD EPYC).", "icet and the learned potential PET-OMat, search for a special quasirandom structure, and its relaxation to start DFT from (80 atoms): 65 s on 4 vCPUs (AMD EPYC).", "r²SCAN+U relaxation, unconverged (80 atoms, 3×3×3 k-mesh, spin-polarised, 6 steps): 57 min on 16 vCPUs (AMD EPYC).", "r²SCAN+U single point (80 atoms, 48 k-points, spin-polarised): 11 min on 32 vCPUs (AMD EPYC).", "r²SCAN+U single point with band energies, 3 runs (80 atoms, 48 k-points, spin-polarised): from 37 min (bands at 15 k-points) to 67 min (bands at 120 k-points) on 16 vCPUs (AMD EPYC), summing to 2.6 h.", "HSE06 single point with band energies (80 atoms, 8 k-points, bands at 3 k-points, spin-polarised): 6.7 min on 32 vCPUs (AMD EPYC).", "Together these used 79 vCPU-hours and 5 s of an H100.", "Its runs, timed or not, include those on its pure end members."]}}